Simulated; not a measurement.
{"formula": "NaCu2MnCl6", "space_group": "C2/c", "property": "plasma frequency and Fermi velocity", "method": {"name": "r²SCAN+U (U = 1.7 eV on Mn)", "program": "The DFT code and BoltzTraP2 26.3.1", "known_error": "In our tests on 28 metals, its plasma frequencies missed the measured ones by 13% in the median and were mostly too high, most of all in the magnets Fe and FeSn, at 1.7 and 2.6 times the measured."}, "notes": ["BoltzTraP2 interpolated the bands from 1030 irreducible k-points. The sums over the Fermi surface are at 300 K, without spin–orbit coupling. The plasma frequency is Drude's, unscreened. All electrons are taken to have one mean free path λ, which isn't calculated. Correlations that make electrons heavier are left out.", "These figures depend on the U, and this method can leave a real Mott insulator metallic.", "These are the figures of the magnetic order that is given, and can change much with that order.", "The remaining notes are on the crystal's structure and ground state.", "r²SCAN binds monovalent Cu in halides too weakly against divalent Cu and the metal, by 0.3 to 0.5 eV for each Cu atom in our tests against measurement. So it makes the real CuCl, CuBr and CuI unstable, and halides with less Cu too stable.", "r²SCAN+U can choose the wrong magnetic order, or give one to a crystal that really has none."], "caution": "The crystal's structure or ground state is in some doubt; see the notes after the results.", "structure": {"cell": {"a": 11.882, "b": 11.583, "c": 6.549, "beta": 99.02}, "sites": [["Na", "4e", 0, 0.0873, 0.25], ["Cu", "8f", 0.1786, 0.4144, 0.296], ["Mn", "4e", 0, 0.7365, 0.25], ["Cl", "8f", 0.116, 0.2612, 0.0938], ["Cl", "8f", 0.1243, 0.1003, 0.6392], ["Cl", "8f", 0.1326, 0.4158, 0.6212]], "relaxed_in": "r²SCAN+U (U = 1.7 eV on Mn)", "starting_structure": "a calculated one from the Alexandria database"}, "values": {"plasma_frequency_eV": 0.67, "rms_fermi_velocity_1e5_m_per_s": 0.9, "resistivity_times_mean_free_path_1e-16_ohm_m2": 109, "lowest_plasma_frequency_eV": 0.45, "highest_plasma_frequency_eV": 0.79, "resistivity_times_mean_free_path_along_best_axis_1e-16_ohm_m2": 86.5, "resistivity_times_mean_free_path_along_worst_axis_1e-16_ohm_m2": 197, "spin_polarisation_of_current_percent": 100}, "ground_state": {"method": "r²SCAN+U", "program": "dft", "energy_above_hull_meV_per_atom": 34, "magnetic_order": "ferrimagnetic"}, "notes_on_the_results": {"notes": ["The plasma frequency is 0.79 eV at 17° from [10−1], 0.73 at 16° from [101] and 0.45 along b, with a root mean square of 0.67.", "The resistivity times λ is 86.5 × 10⁻¹⁶ Ω m² at 6° from [10−1], 91.8 at 26° from [101] and 197 along b, with a harmonic mean of 109.", "The mean plasma frequency is 0.67 eV for the majority spin and 0.00 eV for the minority spin, which add in squares. In these sums the two spins have 0.47 and 0.00 states per eV and atom. With one relaxation time, the current's spin polarisation is 100%, in favour of the majority spin.", "The remaining notes are on the crystal's structure and ground state.", "The crystal comes out as a metal with its U, which suits insulators: a U favours moments, and an order of charges or orbitals that would open a gap can be missed."]}, "run_times": {"this_property": ["r²SCAN+U single point with band energies, 10 runs (20 atoms, 256 k-points, spin-polarised): from 62 s (bands at 60 k-points) to 4.5 min (bands at 320 k-points) on 16 vCPUs (Intel Xeon), summing to 26 min.", "BoltzTraP2, band interpolation and Boltzmann transport, 4 runs (20 atoms, 13 bands): from 3 s (60 irreducible k-points) to 6 s (1,030 irreducible k-points) on 4 vCPUs (AMD EPYC), summing to 16 s.", "Together these used 7.0 vCPU-hours."]}}